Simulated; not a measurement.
{"formula": "Cs4V2S7", "space_group": "C2/m", "property": "relaxed structure and formation energy", "method": {"name": "r²SCAN+rVV10", "program": "dft"}, "notes": ["A learned potential took the relaxation's first steps, and DFT finished it. No distortion of lower symmetry was looked for, except any that an order of spins or orbitals brings, so the crystal may be unstable against one.", "The hull is built from a list of measured and predicted phases of these elements, in the same method. Most of those were relaxed by a learned potential and then loosely by DFT, which in a few left the potential's cell as it was.", "In our tests the cohesive energies of 22 transition metals missed by 0.4 eV per atom on average, and a compound carries its elements' errors in proportion.", "A label such as Cs1 counts that element's sites, in the structure's order.", "The formation energy is relative to bcc Cs, bcc V and orthorhombic S₈.", "Our list of phases has no other structure of this formula, so none was compared.", "The gap in r²SCAN+rVV10 is typically 20 to 30% too narrow, by our tests."], "values": {"formation_energy_eV_per_atom": -1.316, "energy_above_hull_meV_per_atom": 41, "cohesive_energy_eV_per_atom": 3.97, "band_gap_eV": 1.41, "gap_is_direct": true, "least_direct_gap_eV": 1.41, "density_g_per_cm3": 3.33, "volume_Å3_per_atom": 32.91, "magnetic_order": "none", "dimensions_of_bonding": 3, "is_polar": false, "nearest_neighbours_Å": {"V–S": 2.11, "Cs–S": 3.32}, "neighbours": {"Cs1": "8 S (2 at 3.41, 4 at 3.65 and 2 at 3.74 Å) [CsS₈ hexagonal bipyramid]", "Cs2": "6 S (4 at 3.32 and 2 at 3.58 Å) [CsS₆ octahedron, angles 75 to 105°]", "Cs3": "10 S at 3.56 to 4.03 Å", "V": "4 S (2 at 2.11, 1 at 2.12 and 1 at 2.22 Å) [VS₄ tetrahedron]", "S1": "2 V at 2.22 Å (180° apart) and 4 Cs (2 at 3.72 and 2 at 3.74 Å)", "S2 and S3": "1 V at 2.11 to 2.12 Å and 5 Cs at 3.32 to 4.03 Å"}, "lowest_mixture_of_other_formulas": [{"formula": "Cs3VS4", "space_group": "Pnma", "share_of_atoms": 0.821, "formation_energy_eV_per_atom": -1.453, "structure_is_from": "the Materials Project"}, {"formula": "VS4", "space_group": "C2/c", "share_of_atoms": 0.096, "formation_energy_eV_per_atom": -0.661, "structure_is_from": "the Materials Project"}, {"formula": "V5S8", "space_group": "C2/m", "share_of_atoms": 0.083, "formation_energy_eV_per_atom": -1.218, "structure_is_from": "the Materials Project"}], "energy_above_that_mixture_meV_per_atom": 41}, "structure": {"cell": {"a": 12.981, "b": 7.484, "c": 9.239, "beta": 107.59}, "sites": [["Cs", "2a", 0, 0, 0], ["Cs", "2c", 0, 0, 0.5], ["Cs", "4i", 0.3415, 0, 0.2746], ["V", "4i", 0.3574, 0, 0.7934], ["S", "2b", 0, 0.5, 0], ["S", "4i", 0.212, 0, 0.8534], ["S", "8j", 0.1319, 0.2706, 0.3334]], "relaxed_in": "r²SCAN+rVV10", "before_relaxation": {"source": "a calculated one, made by putting other elements into a structure from the Materials Project or the Crystallography Open Database and relaxing it with the learned potential PET-OMat", "space_group": "C2/m", "cell": {"a": 13.329, "b": 7.875, "c": 9.245, "beta": 104.89}, "sites": [["Cs", "2a", 0, 0, 0], ["Cs", "2c", 0, 0, 0.5], ["Cs", "4i", 0.3323, 0, 0.2822], ["V", "4i", 0.3649, 0, 0.7973], ["S", "2b", 0, 0.5, 0], ["S", "4i", 0.2204, 0, 0.8564], ["S", "8j", 0.123, 0.279, 0.33]]}}, "notes_on_the_results": {"notes": ["Through its 4 S, V shares a corner with 1 V (V–S–V 180°). That count leaves out Cs.", "No moments survive from a start with parallel spins.", "The band gap is direct, at Γ."], "on_the_method": {"known_error": "On compounds with a large volume per atom in our tests, it missed measured formation enthalpies by 0.06 eV per atom and volumes by 1.7% on average. Its competing phases and elements may have used any of our builds. Put on one zero, their energies agreed within 0.13 meV per atom in nine of ten, but about one magnetic run in fifty ended in another state."}}, "run_times": {"relaxation_and_ground_state": ["The learned potential PET-OMat, first guess at the structure, which DFT may not use (13 atoms): 8 s on 4 vCPUs (AMD EPYC).", "r²SCAN+rVV10 single point (13 atoms, 24 k-points, spin-polarised): 39 s on 4 vCPUs (Intel Xeon).", "r²SCAN+rVV10 single point (13 atoms, 100 k-points): 6 s on 16 vCPUs (AMD EPYC).", "r²SCAN+rVV10 relaxation (13 atoms, 24 k-points, 7 steps): 25 s on 16 vCPUs (Intel Xeon).", "r²SCAN+rVV10 single point with band energies (13 atoms, 3×3×3 k-mesh, bands at 76 k-points): 17 s on 16 vCPUs (Intel Xeon).", "r²SCAN+rVV10 single point with band energies, 4 runs (13 atoms, 3×3×3 k-mesh): from 12 s (bands at 10 k-points) to 29 s (bands at 15 k-points) on 4 vCPUs (Intel Xeon), summing to 90 s.", "Together these used 22 vCPU-minutes."]}}